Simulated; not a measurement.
{"material": "amorphous Zr₅₃La₂₄Hf₂₃ oxide", "family": "amorphous high-κ oxides", "design": {"base": "Zr", "second": "Hf", "second_percent": 23, "third": "La", "third_percent": 24, "fourth": null, "fourth_percent": 0, "nitrogen": 0}, "nominal_atomic_percent": {"Hf": 7.99, "La": 8.33, "O": 65.28, "Zr": 18.4}, "method": "One cell of this glass, which learned potentials quenched from the melt and DFT then relaxed. One cell's values scatter about the glass's. Springs kept the hot anions from pairing. So fast a quench leaves more disorder than a real glass has, and the composition may really crystallise or unmix. VASP then calculated the cells in r²SCAN+rVV10 at one k-point, without spin. A cell counts as relaxed if no force is over 0.15 eV/Å. A learned potential proposes how the ions follow a strain or a field, and directions in which it slides are pinned. That can leave one cell's modulus a fifth too high. The moduli are Voigt's averages, an upper bound. Neighbours are counted within 1.32 times the cation's usual distance to its three nearest anions, and their means are over the cations. The mean bond length averages each kind of bond's median. The formation energy is from the elements' crystals and molecules, whose runs had their own cutoff and k-meshes, with no correction. The electrons' responses are plain r²SCAN's. The spectrum is of independent electrons on a finer mesh, with the empty bands raised by HSE06's shift. Tauc's line is fitted where α is 30,000 to 200,000 per cm, and no gap is given where it ends well below the cells' lowest transitions. The index is at 633 nm, from ε∞ in a finite field, with that spectrum's dispersion.", "check_against_measurements": {"summary": "Against measurements on dense films and bulk glasses of oxides and oxynitrides, this method's mean error, and its root-mean-square error in a change, were: density 1% low and 5% (45 cases); Young's modulus 18% low and 21% (29 cases); index 1% high and 3% (34 cases); dielectric constant κ 3% low and 37% (76 cases); Tauc gap 13% low and 23% (31 cases, and 1 with no value). Over amorphous materials of all sorts, they were 1% high and 2% for 50 bond lengths, and 1% high and 13% for 53 coordination numbers. No formation energy or thermal conductivity was compared.", "properties": {"density": {"bar": "met", "least_change_taken_as_resolved": "12%"}, "Young's modulus": {"bar": "missed, with an error in a change of 21% (23% among films), against a bar of 11% and 64% for predicting no change", "least_change_taken_as_resolved": "26%"}, "refractive index": {"bar": "missed, with an error in a change of 4.1% among films, against a bar of 3.5% and 19% for predicting no change", "least_change_taken_as_resolved": "7%"}, "dielectric constant κ": {"bar": "missed, with an error in a change of 37% (45% among films), against a bar of 15% and 90% for predicting no change", "least_change_taken_as_resolved": "57%"}, "Tauc gap": {"bar": "missed, with an error in a change of 23%, against a bar of 9% and 39% for predicting no change", "least_change_taken_as_resolved": "26%"}, "mean bond length": {"bar": "missed, with an error in a change of 2.7% among films, against a bar of 2% and 22% for predicting no change", "least_change_taken_as_resolved": "4%"}, "mean coordination number": {"bar": "missed, with an error in a change of 13% (15% among films), against a bar of 10% and 69% for predicting no change", "least_change_taken_as_resolved": "17%"}}}, "known_limit": "In the comparison with measurements, five of nine films with much La or Zr had a calculated κ of 1.6 to 1.8 times the measured one, though two of LaLuO₃ had a third too little. So a rise in κ that comes from adding either may not be real.", "atoms_in_the_cell": {"Hf": 8, "La": 8, "O": 64, "Zr": 18}, "density_g_per_cm3": 6.442, "youngs_modulus_gpa": 111.455, "mean_coordination": 6.471, "mean_bond_length_angstrom": 2.219, "formation_energy_ev_per_atom": -3.708, "static_dielectric_constant": 25.077, "refractive_index": 2.112, "tauc_gap_ev": 5.308, "bulk_modulus_gpa": 115.334, "shear_modulus_gpa": 41.621, "electronic_dielectric_constant": 4.319, "hse06_gap_between_levels_at_gamma_ev": 5.176, "failures": [], "structure_from_the_learned_potential": {"cubic_cell_side_angstrom": 11.082, "positions_angstrom": {"Hf": [[6.971, 4.068, 8.84], [7.997, 0.2, 1.974], [4.608, 3.039, 6.676], [0.128, 9.932, 2.851], [5.445, 9.485, 6.723], [1.362, 3.891, 5.827], [6.663, 9.402, 10.812], [5.86, 6.189, 6.426]], "La": [[2.545, 9.646, 5.218], [8.648, 8.082, 4.331], [10.488, 9.66, 10.406], [3.452, 1.538, 3.464], [8.159, 0.722, 8.406], [10.452, 0.97, 5.352], [9.028, 4.781, 6.103], [10.776, 3.927, 9.179]], "O": [[0.186, 5.429, 10.985], [9.83, 10.799, 7.287], [4.279, 7.559, 6.159], [8.921, 1.773, 2.917], [8.099, 6.813, 2.387], [6.626, 9.072, 4.983], [3.491, 4.763, 10.958], [3.342, 1.823, 7.84], [1.653, 8.599, 3.33], [1.215, 10.967, 6.482], [1.034, 9.53, 8.714], [10.674, 9.429, 4.932], [1.221, 0.294, 3.743], [0.086, 0.986, 9.668], [1.454, 7.87, 6.312], [6.183, 3.165, 2.345], [8.809, 4.528, 1.393], [6.155, 4.412, 10.654], [8.62, 2.883, 8.999], [7.711, 6.483, 5.75], [6.471, 0.559, 3.24], [8.004, 0.04, 0.022], [4.969, 10.079, 10.069], [5.788, 2.477, 8.288], [2.827, 2.712, 5.419], [2.371, 6.453, 2.0], [4.19, 7.981, 0.122], [5.31, 2.3, 5.003], [6.529, 7.992, 7.528], [1.765, 9.078, 0.215], [6.756, 9.528, 1.756], [5.328, 1.768, 10.776], [3.73, 10.273, 2.478], [8.573, 5.407, 8.511], [4.587, 10.571, 5.092], [6.591, 4.225, 6.699], [0.5, 2.48, 7.176], [5.697, 5.499, 4.278], [3.139, 1.858, 1.177], [10.312, 6.386, 4.87], [8.08, 9.429, 9.339], [9.205, 10.14, 2.975], [2.181, 5.579, 4.69], [9.433, 7.512, 10.576], [8.302, 1.842, 5.809], [3.945, 4.933, 6.688], [0.083, 11.019, 1.151], [5.252, 5.656, 1.614], [6.071, 11.035, 7.784], [1.127, 5.143, 7.39], [5.758, 5.808, 8.548], [0.514, 2.814, 1.669], [3.224, 7.125, 8.985], [3.338, 3.961, 2.526], [10.602, 7.903, 2.254], [0.091, 5.265, 2.46], [6.69, 7.423, 10.485], [10.869, 3.421, 4.659], [3.644, 9.78, 7.725], [1.457, 3.151, 10.412], [4.434, 7.862, 3.196], [8.195, 4.096, 3.975], [2.68, 0.328, 9.881], [9.645, 7.854, 7.62]], "Zr": [[7.0, 5.14, 2.551], [4.67, 0.875, 9.164], [10.004, 3.511, 2.709], [1.396, 1.37, 0.3], [1.491, 0.835, 8.185], [1.677, 4.55, 0.953], [3.034, 8.464, 1.703], [9.768, 6.416, 1.095], [0.753, 6.732, 3.708], [2.694, 6.543, 7.149], [10.961, 9.113, 6.987], [3.949, 5.74, 3.31], [7.143, 2.288, 4.252], [3.046, 9.13, 9.631], [4.913, 6.195, 10.41], [4.792, 3.33, 0.83], [8.049, 7.394, 8.804], [5.493, 9.664, 3.411]]}}, "structure_relaxed_by_dft": {"cubic_cell_side_angstrom": 11.03, "positions_angstrom": {"Hf": [[6.964, 3.987, 8.779], [8.279, 0.179, 1.886], [4.629, 2.994, 6.616], [0.18, 9.898, 2.771], [5.531, 9.457, 6.629], [1.313, 3.905, 5.73], [6.646, 9.467, 10.801], [5.901, 6.155, 6.362]], "La": [[2.499, 9.827, 5.334], [8.707, 8.016, 4.412], [10.409, 9.292, 10.429], [3.403, 1.619, 3.363], [8.255, 0.669, 8.495], [10.248, 0.831, 5.264], [8.973, 4.547, 6.046], [10.709, 4.298, 9.113]], "O": [[0.382, 5.369, 11.017], [9.516, 10.504, 7.016], [4.359, 7.522, 5.979], [8.903, 1.797, 2.93], [8.178, 6.775, 2.446], [6.708, 9.084, 4.936], [3.368, 4.721, 10.879], [3.347, 1.819, 7.79], [1.793, 8.673, 3.426], [1.066, 10.919, 6.799], [1.056, 8.834, 8.877], [10.831, 9.215, 4.923], [1.217, 0.369, 3.68], [10.963, 0.42, 9.581], [1.513, 7.841, 6.179], [6.115, 3.195, 2.31], [8.776, 4.523, 1.325], [6.044, 4.376, 10.547], [8.651, 2.884, 8.962], [7.763, 6.388, 5.763], [6.629, 0.56, 3.123], [7.732, 0.223, 10.977], [4.876, 10.001, 10.116], [5.771, 2.414, 8.274], [2.77, 2.69, 5.415], [2.361, 6.551, 2.122], [3.674, 7.888, 0.028], [5.249, 2.262, 4.902], [6.572, 7.978, 7.434], [1.492, 9.848, 0.921], [7.02, 9.445, 1.754], [5.096, 1.729, 10.792], [3.915, 10.43, 2.401], [8.57, 5.333, 8.418], [4.628, 10.544, 5.05], [6.561, 4.139, 6.652], [0.301, 2.65, 7.116], [5.747, 5.546, 4.203], [2.749, 2.178, 1.071], [10.373, 6.205, 4.9], [8.153, 9.285, 9.459], [9.257, 10.203, 3.34], [2.274, 5.592, 4.74], [9.318, 7.155, 10.534], [8.261, 1.973, 5.724], [4.052, 4.901, 6.674], [10.349, 0.019, 1.201], [5.202, 5.692, 1.543], [6.111, 10.902, 7.871], [1.198, 5.156, 7.327], [5.962, 5.841, 8.506], [0.281, 2.743, 1.407], [3.486, 7.038, 8.761], [3.349, 4.033, 2.579], [10.646, 7.906, 2.232], [0.205, 5.191, 2.541], [6.466, 7.476, 10.473], [10.838, 3.291, 4.565], [3.707, 9.658, 7.624], [1.162, 2.655, 9.903], [4.557, 7.963, 3.016], [8.155, 4.111, 3.875], [2.582, 0.218, 9.736], [9.6, 7.763, 7.701]], "Zr": [[6.978, 5.174, 2.467], [4.619, 0.823, 9.138], [9.953, 3.501, 2.69], [1.089, 1.114, 0.274], [1.379, 1.269, 8.253], [1.757, 4.342, 1.097], [3.033, 8.652, 1.774], [9.832, 6.3, 1.186], [0.856, 6.815, 3.817], [2.759, 6.503, 6.977], [10.924, 8.99, 7.028], [3.982, 5.893, 3.274], [7.088, 2.295, 4.118], [3.02, 9.066, 9.412], [4.818, 6.219, 10.287], [4.744, 3.371, 0.783], [7.918, 7.256, 8.801], [5.631, 9.747, 3.355]]}}, "run_times": ["melt and quench on the learned potential PET-MAD-S 1.6 (with VASP's single points, to correct its pressure), 6 runs (98 atoms): 8,192 to 9,173 s each on 4 vCPUs (AMD EPYC).", "r²SCAN+rVV10 relaxation in VASP, 6 runs (98 atoms): 389 to 1,915 s each on 16 vCPUs (AMD EPYC).", "r²SCAN response to a field in VASP, 4 runs (98 atoms): 1,600 to 3,733 s each on 16 vCPUs (AMD EPYC, Intel Xeon).", "r²SCAN+rVV10 force constants in VASP, 4 runs (98 atoms): 953 to 1,155 s each on 16 vCPUs (AMD EPYC).", "r²SCAN+rVV10 elastic constants in VASP, 6 runs (98 atoms): 1,165 to 2,178 s each on 16 vCPUs (AMD EPYC, Intel Xeon).", "HSE06 levels in VASP, 4 runs (98 atoms): 415 to 543 s each on 16 vCPUs (AMD EPYC).", "r²SCAN optical spectrum in VASP, 4 runs (98 atoms): 820 to 1,617 s each on 16 vCPUs (AMD EPYC, Intel Xeon)."]}